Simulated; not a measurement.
{"material": "PdIn", "structure_type": "space group Pm-3m", "space_group": "Pm-3m (221)", "method": "Plane-wave PAW DFT, on a perfect, fully ordered crystal. r²SCAN, PBEsol and RPBE each relaxed it at 0 K within its space group, and searched its primitive cell for a lower electronic or magnetic state. Each keeps its own lattice. The main method is r²SCAN, whose lattice and moments any further method takes, with no such search. Spin–orbit coupling is left out unless it's named. The linearised Boltzmann equation was solved with harmonic phonons and their couplings from density-functional perturbation theory. It leaves out thermal expansion, anharmonicity, defects, and scattering by other electrons or by spins. A mean resistivity is that of the mean conductivity. A mean free path is the Fermi surface's ρλ over the resistivity, unless it's weighted by the current.", "lab_check": "This method missed its lab check. At room temperature the main method differed from the measured phonon-limited resistivities of 10 compounds by a factor of 1.6 on average (7 too low). Studies of one compound can differ by 70%. It differed from 16 less certain values, most of which include defects' resistance, by a factor of 1.9 on average (15 too low).", "conventional_cell_by_method": {"r²SCAN": {"a_A": 3.2676}, "PBEsol": {"a_A": 3.2473}, "RPBE": {"a_A": 3.3396}}, "primitive_cell_in_r²SCAN": {"vectors_A": [[3.2676, 0.0, 0.0], [0.0, 3.2676, 0.0], [0.0, 0.0, 3.2676]], "fractional_sites": [["Pd", 0.0, 0.0, 0.0], ["In", 0.5, 0.5, 0.5]]}, "by_method": {"r²SCAN": {"resistivity_uohm_cm": {"295 K": 10.2, "373 K": 13.0, "673 K": 23.5}, "at_295_K": {"mean_free_path_nm": 8.86, "current_weighted_mean_free_path_nm": 9.93}, "on_the_0_K_Fermi_surface": {"electron_phonon_coupling": 0.486, "transport_coupling": 0.616, "log_mean_phonon_meV": 8.55, "squared_plasma_energy_eV2": 64.1}}, "PBEsol": {"resistivity_uohm_cm": {"295 K": 12.1, "373 K": 15.3, "673 K": 27.4}, "at_295_K": {"mean_free_path_nm": 7.33, "current_weighted_mean_free_path_nm": 8.13}, "on_the_0_K_Fermi_surface": {"electron_phonon_coupling": 0.547, "transport_coupling": 0.679, "log_mean_phonon_meV": 8.28, "squared_plasma_energy_eV2": 60.7}}, "RPBE": {"resistivity_uohm_cm": {"295 K": 19.0, "373 K": 23.8, "673 K": 40.3}, "at_295_K": {"mean_free_path_nm": 4.82, "current_weighted_mean_free_path_nm": 5.18}, "on_the_0_K_Fermi_surface": {"electron_phonon_coupling": 0.787, "transport_coupling": 0.888, "log_mean_phonon_meV": 7.15, "squared_plasma_energy_eV2": 54.0}}, "r²SCAN with spin–orbit coupling": {"resistivity_uohm_cm": {"295 K": 10.5, "373 K": 13.3, "673 K": 24.1}, "at_295_K": {"mean_free_path_nm": 8.66, "current_weighted_mean_free_path_nm": 9.73}, "on_the_0_K_Fermi_surface": {"electron_phonon_coupling": 0.496, "transport_coupling": 0.628, "log_mean_phonon_meV": 8.48, "squared_plasma_energy_eV2": 63.6}}}, "mean_resistivity_at_295_K": {"range_across_methods_as_percent_of_their_mean": 68.0, "over_copper's_in_the_same_functional": {"r²SCAN": 6.16, "PBEsol": 7.45, "RPBE": 10.2, "r²SCAN with spin–orbit coupling": 6.31}}, "convergence_in_r²SCAN_at_295_K": {"meshes": {"electrons": [20, 20, 20], "phonons": [4, 4, 4], "scattering": [20, 20, 20]}, "compared_with": {"electrons": [30, 30, 30], "phonons": [6, 6, 6], "scattering": [28, 28, 28]}, "largest_change_of_the_resistivity_along_an_axis_percent": 0.2}, "run_times": ["r²SCAN relaxation of the crystal, with a search for lower electronic states, in the DFT code (2 atoms): 20 s on 32 vCPUs (AMD EPYC 9755).", "PBEsol relaxation of the crystal, with a search for lower electronic states, in the DFT code (2 atoms): 20 s on 32 vCPUs (Intel Xeon).", "RPBE relaxation of the crystal, with a search for lower electronic states, in the DFT code (2 atoms): 20 s on 32 vCPUs (AMD EPYC 9755).", "r²SCAN phonons and phonon-limited resistivity, in the DFT code (2 atoms): 296 s on 32 vCPUs (AMD EPYC 9755).", "PBEsol phonons and phonon-limited resistivity, in the DFT code, 2 runs (2 atoms): 42 to 49 s each on one H100.", "RPBE phonons and phonon-limited resistivity, in the DFT code (2 atoms): 76 s on 32 vCPUs (AMD EPYC).", "r²SCAN with spin–orbit coupling phonons and phonon-limited resistivity, in the DFT code, 2 runs (2 atoms): 622 to 1,316 s each on 32 vCPUs (AMD EPYC 9755, Intel Xeon).", "r²SCAN phonons and phonon-limited resistivity, in the DFT code, 2 runs (2 atoms): 65 to 90 s each on one H100.", "RPBE phonons and phonon-limited resistivity, in the DFT code (2 atoms): 42 s on one H100."]}